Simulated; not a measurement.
{"formula": "BaRhO3", "space_group": "P6_3/mmc", "property": "plasma frequency and Fermi velocity", "method": {"name": "r²SCAN", "program": "The DFT code and BoltzTraP2 26.3.1", "known_error": "In our tests on 28 metals, its plasma frequencies missed the measured ones by 13% in the median and were mostly too high, most of all in the magnets Fe and FeSn, at 1.7 and 2.6 times the measured."}, "notes": ["BoltzTraP2 interpolated the bands from 300 irreducible k-points. The sums over the Fermi surface are at 300 K, without spin–orbit coupling. The plasma frequency is Drude's, unscreened. All electrons are taken to have one mean free path λ, which isn't calculated. Correlations that make electrons heavier are left out.", "These are the figures of the magnetic order that is given, and can change much with that order.", "The remaining notes are on the crystal's structure and ground state.", "A crystal with this formula and space group has been made, but this one began from another, predicted structure, and needn't have the same arrangement of atoms.", "Without a U, r²SCAN can turn an insulating oxide or halide with moments into a metal.", "r²SCAN can give a metal moments that are too large, or that the real one lacks, and can choose the wrong order."], "caution": "Some of these results are doubtful; see the notes after them.", "structure": {"cell": {"a": 5.757, "c": 4.983}, "sites": [["Ba", "2c", "1/3", "2/3", 0.25], ["Rh", "2a", 0, 0, 0], ["O", "6h", 0.8426, 0.6852, 0.25]], "relaxed_in": "r²SCAN", "starting_structure": "a calculated one from the Alexandria database"}, "values": {"plasma_frequency_eV": 2.27, "rms_fermi_velocity_1e5_m_per_s": 2.44, "resistivity_times_mean_free_path_1e-16_ohm_m2": 28.0, "lowest_plasma_frequency_eV": 0.7, "highest_plasma_frequency_eV": 3.81, "resistivity_times_mean_free_path_along_best_axis_1e-16_ohm_m2": 11.1, "resistivity_times_mean_free_path_along_worst_axis_1e-16_ohm_m2": 114, "spin_polarisation_of_current_percent": -24}, "ground_state": {"method": "r²SCAN", "program": "dft", "energy_above_hull_meV_per_atom": 5, "magnetic_order": "ferromagnetic", "kind_of_order_is_decided_in_this_method": false}, "notes_on_the_results": {"notes": ["The plasma frequency is 0.70 eV in the ab plane and 3.81 along c, with a root mean square of 2.27.", "The resistivity times λ is 114 × 10⁻¹⁶ Ω m² in the ab plane and 11.1 along c, with a harmonic mean of 28.0.", "The mean plasma frequency is 1.40 eV for the majority spin and 1.79 eV for the minority spin, which add in squares. In these sums the two spins have 0.08 and 0.39 states per eV and atom, with root-mean-square velocities of 3.56 and 2.12 × 10⁵ m/s. With one relaxation time, the current's spin polarisation is 24%, in favour of the minority spin.", "Its free electrons move almost only along one direction. Such a metal often opens a gap by a Peierls distortion, which needs a larger cell or less symmetry than the relaxation allows.", "The remaining notes are on the crystal's structure and ground state.", "The crystal lies 5 meV per atom above another structure of this formula, one from our own calculations in space group Pnma.", "The magnetic order is undecided, since the lowest states are too close to rank with confidence.", "The Rh ions lie on a symmetry axis and, by a rough count from the net moment, may have their d level partly filled, and no run started from a Jahn–Teller distortion that alternates from ion to ion. So r²SCAN could have missed a gap that needs such a distortion, or an order of the orbitals or charges."]}, "run_times": {"this_property": ["r²SCAN single point with band energies, 5 runs (10 atoms, 10×10×10 k-mesh, spin-polarised): from 15 s (bands at 60 k-points) to 26 s (bands at 320 k-points) on 16 vCPUs (AMD EPYC), summing to 93 s.", "BoltzTraP2, band interpolation and Boltzmann transport, 3 runs (10 atoms, 7 bands): from 5 s (60 irreducible k-points) to 6 s (133 irreducible k-points) on 4 vCPUs (AMD EPYC), summing to 16 s.", "Together these used 26 vCPU-minutes."]}}